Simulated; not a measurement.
{"film": "amorphous InGaZnO₄ of low density (5.53 g/cm³)", "defect": "one added H", "method": "Plane-wave PAW DFT in VASP 6.6.1, with the potentials In_d, Ga_d_GW, Zn, O and H, at 450 eV, in a periodic amorphous cell of about 72 metal atoms, made self-consistent at the one k-point (¼, ¼, ¼). Each run begins with a rough one in PBEsol, which in a charged cell gives a BRMIX warning, as it starts from neutral atoms. Every run is a single point at a structure that r²SCAN relaxed in our DFT code, in a cell that a learned potential had quenched. A defect's structure is a minimum from a search about one site. It needn't be the lowest there, nor its charge the stable one. The cell has one defect for about 100 O, and a uniform background cancels any charge. Its O are matched to the perfect film's by the least movement, which also names any vacant site, and a distance from the defect is from the nearest of that site and its H. r²SCAN and LAK are meta-GGAs, and HSE06 is a screened hybrid. A shift is a core electron's binding energy, as XPS sees it, less its element's mean in the perfect cell. An initial-state shift has no hole, and is that of the depth of r²SCAN's 1s level, for the metals too. A shift with the hole comes from the cost in total energy of taking an electron from one atom's O 1s, In 3d, Ga 2p or Zn 2p shell and out of the cell, while the valence electrons relax, without spin, and the atoms and the other core electrons are held. That cost less the 1s level's depth is set against its mean over eight O, or two atoms of that metal, drawn at random from the perfect cell, and the difference is added to the initial-state shift. A defect's cell is aligned with the perfect one on the levels of the half of the atoms that lie furthest from the defect. The atoms described are any hydroxyl's O, the nearest metal to any H on metal and, where electrons are trapped, the nearby metal or pair of metals whose spheres gain most s electrons in r²SCAN. Beside an H, those must also match the metals that hold the electrons in our DFT code. If that leaves no O or no metal, the most changed one is added, which is that within 4 Å whose 1s level the defect moves most, up or down. In, Ga and Zn count as bonded to O within 2.65, 2.35 and 2.5 Å, and to H within 2.45, 2.2 and 2.25, and H to O within 1.3.", "film's_making": "The film is modelled by 8 cubic, periodic and stoichiometric cells of 168 atoms, with no surface and no hydrogen of their own. A learned potential cooled each from a melt, at 10 K/ps from 1,900 to 700 K, in a swollen box that it then released, which left it less dense, with wider voids. r²SCAN relaxed the cells to zero pressure, though a cube keeps a shear stress of about 1 GPa, and aged them: it put a vacancy (neutral, and +2) or a proton at each O, or a hydride beside each metal atom, relaxed, undid that and relaxed again, and kept any form that was over 0.04 eV lower with no O–O or metal–metal bond. A wider search can still find lower ones. A sputtered or ALD film isn't made so, and its structure may differ.", "known_errors": "An initial-state shift can have the wrong sign beside a defect: in our first 450 or so defects, r²SCAN's hole added 0.4 to 1.0 eV at a hydroxyl, and took 0.3 to 1.0 eV from a metal with trapped electrons, 0.2 ± 0.1 from a hydride's metal and 0.1 ± 0.2 from an O beside a vacancy. Beside a charged defect that was alone, with no free carriers, the shifts would be roughly 0.2 eV higher for each positive charge and lower for each negative one, which can be 100% of them, and that isn't added. The few drawn atoms leave the zero of the shifts with a hole unsure by about 0.04 eV, or 8% of a shift of 0.5 eV. In five defects' cells, a cutoff of 600 eV or four k-points moved r²SCAN's shifts by at most 0.01 eV, or 2% of their mean size. Between gases, such shifts were within about 5% of those of PySCF with all electrons, though each metal had only two or three gases. No larger cell was tried, and no second code has repeated a film.", "lab_check": "Against hydroxyls' measured O 1s shifts in eight crystalline hydroxides and oxyhydroxides, r²SCAN's were 14% (0.16 eV) off on average, mostly too small, which passes our bar of 25%. LAK's and HSE06's were 12% off. In amorphous InGaZnO₄, ZnGa₂O₄ and ZnAl₂O₄, seven separations of O 1s from a metal's line, less the same in that metal's own oxide, were 92% (0.23 eV) off in r²SCAN, which misses that bar, though the sources themselves scatter by 0.1 to 0.3 eV. The shifts of metal–metal bonds in GaSe and InSe had the right sign and were 33% too small, but are too few for a test. No shift at a vacancy or a hydride was checked.", "series": "XPS shifts: added H atoms in amorphous InGaZnO₄ of low density (5.53 g/cm³)", "cell": {"name": "cell 4, site 86", "atoms_with_no_defect": "In24 Ga24 Zn24 O96", "side_Å": 13.16, "film's_density_g/cm³": 5.53}, "charge": "−1", "hydrogen_is": "a hydroxyl", "atoms_within_4_Å_of_the_defect_or_described_below,_by_their_numbers_in_this_cell,_xyz_in_Å": "H 168: 0.00 0.00 0.00; O 167: 0.80 0.29 -0.48; O 163: -0.78 -0.04 1.87; In 16: 1.35 2.09 0.70; Ga 25: 1.03 0.13 -2.38; O 109: -2.15 1.28 -1.40; Ga 40: -2.31 -1.06 1.78; O 146: 1.94 1.13 2.37; In 5: -0.78 -3.15 -0.48; O 100: -0.36 -0.78 -3.23; Ga 47: -0.96 2.52 -2.08; In 2: 0.92 -0.45 3.27; O 86: 0.16 3.33 -0.84; O 107: 0.61 1.87 -2.88; O 76: 0.79 -3.25 0.96; In 6: -1.17 1.91 2.73; O 165: -2.38 -2.26 -1.43; In 15: 2.62 -2.40 0.47; O 133: -3.51 0.08 0.91; Ga 32: -3.24 1.70 0.09; In 17: -2.64 -0.51 -2.49; O 126: -1.95 -2.83 1.29; O 159: 2.65 -0.63 -2.59; O 154: 0.14 3.33 1.95; O 151: 3.91 0.31 0.09; O 166: -2.42 2.90 1.23", "about_this_form": ["Its H is bonded as at charge +1, and metals nearby trap the two further electrons. Except in Ga-rich films with no In, such forms nearly always lie over their site's form at +1 in HSE06, even with the Fermi level at the conduction edge."], "atoms": [{"line": "O 1s of atom 167", "is": "a hydroxyl's O", "neighbours_(and_how_many_O_each_metal_has)": "Ga at 1.93 Å (4 O), In at 2.22 Å (5 O); H at 0.974 Å", "from_the_defect_Å": 0.97, "in_the_perfect_film": "Ga at 1.84 Å (4 O), In at 2.10 Å (5 O), In at 2.16 Å (5 O)", "moved_from_there_Å": 0.18, "initial-state_shift_in_r²SCAN_eV": 1.36, "of_which_the_change_from_the_perfect_film_eV": 1.18, "shift_with_the_hole_eV": {"r²SCAN": 2.04, "LAK": 2.23, "HSE06": 2.09}}, {"line": "In 3d of atom 15", "is": "a metal with a share of the trapped electrons", "neighbours": "O at 2.07 and 2.21 Å; nearest metal Ga at 2.78 Å", "from_the_defect_Å": 3.59, "in_the_perfect_film": "O at 2.01, 2.08, 2.10, 2.14 and 2.28 Å; nearest metal In at 2.99 Å", "moved_from_there_Å": 1.59, "s_electrons_gained_in_r²SCAN": 0.29, "initial-state_shift_in_r²SCAN_eV": 0.5, "of_which_the_change_from_the_perfect_film_eV": 0.45, "shift_with_the_hole_eV": {"r²SCAN": 0.01, "LAK": 0.03, "HSE06": -0.01}}], "other_atoms_within_4_Å": {"columns": "the atom (and its neighbours), its distance from the defect in Å, its initial-state shift in r²SCAN, and the change in that from the perfect film, in eV", "rows": ["O 163 (In2Ga) 2.03 0.62 0.19", "In 16 (5 O) 2.59 0.57 0.34", "Ga 25 (4 O) 2.60 0.68 0.23", "O 109 (InGa2) 2.86 1.07 0.21", "Ga 40 (4 O) 3.10 0.46 0.08", "O 146 (In2Zn, was In3Zn) 3.27 -0.41 -0.59", "In 5 (5 O) 3.28 -0.03 0.41", "O 100 (In2GaZn) 3.34 1.03 0.08", "Ga 47 (4 O) 3.41 0.55 0.22", "In 2 (6 O) 3.42 -0.06 -0.09", "O 86 (InGa2Zn, was InGaZn) 3.44 0.54 0.57", "O 107 (Ga3) 3.48 0.64 -0.23", "O 76 (In3) 3.48 -0.45 0.19", "In 6 (5 O) 3.53 0.06 0.17", "O 165 (In2Zn) 3.58 -0.20 0.17", "O 133 (InGa2) 3.63 0.35 -0.05", "Ga 32 (4 O) 3.66 0.33 -0.01", "In 17 (5 O) 3.66 0.22 0.17", "O 126 (In2GaZn) 3.68 0.47 0.18", "O 159 (InGa2) 3.76 0.14 -0.25", "O 154 (In3Zn) 3.86 0.17 0.12", "O 151 (Ga2Zn, was InGa2) 3.92 0.05 -0.80", "O 166 (In2GaZn) 3.98 0.18 -0.09"]}, "initial-state_shifts_in_r²SCAN_of_the_cell's_95_O_other_than_a_hydroxyl's": {"mean_change_from_the_perfect_film_of_the_14_within_4_Å_eV": -0.02, "greatest_eV": {"here": 1.07, "at_the_same_sites_in_the_perfect_film": 0.95}, "number_over_+0.8_eV": {"here": 2, "at_the_same_sites_in_the_perfect_film": 4}}, "rough_addition_to_the_shifts_beside_the_defect_if_it_were_alone,_with_no_background_or_free_carriers,_as_a_point_charge_in_the_film's_calculated_static_permittivity_eV": -0.23, "mean_seconds_for_one_hole_on_16_vCPUs,_with_the_last_two_starting_from_r²SCAN's_orbitals": {"the start in PBEsol": 292, "r²SCAN": 390, "LAK": 454, "HSE06": 2426}, "run_times": ["r²SCAN ground state, with core levels and field gradients, in VASP, 2 runs (168 to 169 atoms): 605 to 758 s each on 16 vCPUs (AMD EPYC).", "single points with a core hole in r²SCAN, then LAK, then HSE06, in VASP, 2 runs (169 atoms): 2,973 to 4,156 s each on 16 vCPUs (AMD EPYC, Intel Xeon).", "LAK ground state, with core levels and field gradients, in VASP (169 atoms): 669 s on 16 vCPUs (Intel Xeon).", "HSE06 ground state, with core levels and field gradients, in VASP (169 atoms): 2,956 s on 16 vCPUs (AMD EPYC)."]}